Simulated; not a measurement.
{"formula": "BaTe2", "space_group": "I4/mcm", "property": "barrier to an ion's migration", "of": {"ion": "Ba", "charge": 2, "mechanism": "interstitial", "path": "the easiest that leads in all three directions"}, "method": {"name": "r²SCAN+rVV10 in a supercell, on paths from nudged elastic bands in the learned potential PET-OMat", "program": "The DFT code, with UPET 0.3.1 and ASE 3.30 for the paths", "known_error": "For insulators' own interstitials we have compared only four barriers with measurements, and plain r²SCAN was 0.2 to 0.4 eV too low for F in three fluorites, and 0.06 for Ag in AgBr; the highest of those barriers is about 1.0 eV."}, "notes": ["The barrier is the least energy, above the lowest form of one isolated interstitial, at which the hops that were found join into one network in three directions. The energy to make the interstitial, its binding to other defects, and zero-point motion are left out.", "The potential's own figures, the hops' lengths and the size corrections come from structures that the learned potential PET-OMat relaxed and DFT didn't. The potential was trained on PBE, and has no notion of charge.", "Each energy has its own size correction, for the strain between the defect and its periodic copies, which the potential finds in a cell of 288 atoms.", "Within one search, any second potential only recalculates the energies, with no atom moved, and its figures aren't given here.", "The search follows a limited number of forms and hops, and can miss a lower path.", "Fixed settings of the search for hops, unless a run says otherwise: BFGS relaxes the defect's forms to 0.015 eV/Å or for 150 steps, whichever comes first. Each hop is first relaxed halfway along, in up to 5 of the roomiest ways past the atoms in between. Only hops that may bear on a barrier, and a few more, get a band, by one of those ways. Another way gets one only if its middle lies below that band's top, so a lower way can be missed. A band starts with 5 to 9 images between its ends, and has springs of 1 eV/Å² and the improved tangent. FIRE moves it to 0.3 eV/Å or for 25 steps, and then, with its top image climbing and looser limits for the others, to 0.04 eV/Å or for 80 steps. A band that passes a resting place is split there. A top image that hasn't settled is then moved on its own, by BFGS. A hop is given up if its ends relax to other places, if over 0.12 eV/Å is left on its top image, or if an atom jumps over 2.2 Å between images. In a larger cell BFGS relaxes each form and saddle to 0.01 eV/Å or for 110 steps, with a saddle kept from moving along its unstable mode, or along its band if none is found. It counts as lost there if its fastest atom's distance to one of its 4 nearest neighbours changes by over 0.3 Å. Any band still running 120 minutes into the search is stopped, and so is any relaxation at 180 minutes.", "Fixed settings of the denser bands in PET-OMat: up to 12 hops that still have no saddle, and may decide the easiest path or the barrier that was asked for, get such bands from two starts, and keep the lower. Those have 7 to 35 images between their ends, whatever number the run has set, and springs of 5 eV/Å². FIRE moves them whole for up to 250 steps, and only then do their top images climb, by BFGS. They are given up 220 minutes into the search, and in this potential the search's other two limits on time are 180 minutes longer than usual.", "Fixed settings of DFT's correction of a hop: it takes up to 10 quasi-Newton steps, which start from the potential's force constants and move no atom over 0.2 Å. They end once the next is predicted to change the energy by under 0.02 eV, or 0.06 after the last that is allowed, and that change is added. A saddle whose first forces reach 0.15 eV/Å (rms) is also tested by a step off it, if any step is left.", "The values leave out spin–orbit coupling.", "The remaining notes are on the crystal's structure and ground state.", "Without spin–orbit coupling, a narrow gap in r²SCAN+rVV10 of a compound of Sb, Te, Hg or Tl can be too wide as well as too narrow."], "caution": "The crystal's structure or ground state is in some doubt; see the notes after the results.", "structure": {"cell": {"a": 7.204, "c": 8.925}, "sites": [["Ba", "4a", 0, 0, 0.25], ["Te", "8h", 0.1368, 0.6368, 0]], "relaxed_in": "r²SCAN+rVV10", "starting_structure": "a calculated one from the Materials Project"}, "values": {"barrier_in_all_three_directions_eV": 1.01, "hops_calculated_in_DFT": [{"between": "form A and form B", "atoms_move_by_Å": [3.85, 1.82], "saddle_above_the_lowest_form_eV": 1.01}], "energy_above_the_lowest_form_eV": {"form A": 0.0, "form B": 0.06}, "neighbours_of_the_ion_that_moves_farthest": {"at_the_limiting_saddle": "5 Te at 3.29 to 3.72 Å and 4 Ba at 3.86 to 4.13 Å", "nearest_other_atom_there": "Te at 4.44 Å"}, "size_correction_in_the_barrier_eV": 0.01, "by_the_learned_potential_alone": {"barrier_in_all_three_directions_eV": 1.15, "energies_along_the_limiting_hop_without_size_correction_eV": [0.0, 0.27, 0.62, 0.91, 0.74, 0.62, 0.82, 1.14, 0.84, 0.62, 0.69, 0.65, 0.9, 0.43, 0.15], "limiting_hop_bows_by_Å": 0.8}}, "ground_state": {"method": "r²SCAN+rVV10", "program": "dft", "energy_above_hull_meV_per_atom": 0, "magnetic_order": "none"}, "notes_on_the_results": {"notes": ["The supercell has 48 atoms and repeats every 13.5 Å, with the crystal's lattice held. The interstitial is made by adding Ba²⁺, against a uniform background charge, so no polaron goes with it. PET-MAD was tried first, but didn't reach the saddle of a hop that might decide the barrier.", "As the potential relaxes it, without DFT, the interstitial can rest in several forms. Form A is at (0.34, 0.16, 0.17), with 7 Te at 3.34 to 3.82 Å and 2 Ba at 3.68 Å (1 atom of Te has moved 2.0 Å). Form B, which is 0.08 eV higher, is a pair of Ba atoms 3.61 Å apart, in place of one on a site of Ba.", "The path also needs 1 other kind of hop, with a lower saddle, which this calculation left to the potential.", "In the potential, and before any correction for the cell's size, the limiting hop has a resting place on the way, 0.52 eV below the saddle.", "On the potential's interstitial and saddle, r²SCAN+rVV10 found forces of 0.19 eV/Å (rms). Relaxing them in r²SCAN+rVV10 moved atoms by up to 0.13 Å. That took 1 step for the interstitial and 2 steps for the saddle.", "Of 15 candidate hops, the potential has a finished band for 8. The search dropped 5 of the 15 beforehand, for lying over about 5 eV halfway or for sliding to another resting place. With no correction for the cell's size, it has the limiting hop's top at 1.14 eV. The lowest hops that this calculation left to the potential are one from form A to form B, in which 2 atoms move together, by 1.79 and 1.27 Å, with its top at 0.18 eV; one from form A to form B, in which 2 atoms move together, by 2.75 and 1.82 Å, at 0.65 eV; one from form A to form A, in which 2 atoms move together, by 2.87 and 2.73 Å, at 0.66 eV. Those with no finished band include one from form A to form A, of 2.34 Å, whose roughly relaxed middle lies at 0.83 eV.", "The easiest path, which crosses the crystal in the ab plane, takes 0.15 eV, by a calculation that rests partly on structures which only the potential PET-MAD relaxed.", "The remaining notes are on the crystal's structure and ground state.", "Learned potentials relaxed some other structures of this formula and put them higher, and DFT didn't calculate them, so one may still be lower."]}, "run_times": {"this_property": ["The learned potential PET-MAD, relaxations and nudged elastic bands for an interstitial's hops, then single points of the smaller cell in PET-OMat (49 atoms, at least 6 paths, minima and saddles relaxed again with 289 atoms): 7.2 min on 16 vCPUs (AMD EPYC).", "The learned potential PET-OMat, relaxations and nudged elastic bands for an interstitial's hops, then single points of the smaller cell in PET-MAD (49 atoms, at least 8 paths, minima and saddles relaxed again with 289 atoms): 17 min on 16 vCPUs (AMD EPYC).", "The learned potential PET-OMat, finite-difference Hessian to precondition DFT's steps, 3 runs (49 atoms): 26 to 28 s each on 4 vCPUs (AMD EPYC), summing to 81 s.", "r²SCAN+rVV10 single point, 8 runs (49 atoms, 4 k-points, charged cell): 16 to 25 s each on 16 vCPUs (AMD EPYC), summing to 2.7 min.", "Together these used 7.2 vCPU-hours."]}}